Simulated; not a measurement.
{"formula": "MnPd3Ga2", "space_group": "P4/mmm", "property": "orbital make-up of the electronic states", "method": {"name": "r²SCAN, with Löwdin's projections of the states", "program": "our DFT code", "known_error": "In our tests on 61 crystals, our DFT code and VASP agreed within 0.05 eV on a centre and 1 point on a share nine times in ten, but another choice of orbitals often changes a share by 10 to 60% of itself, and typically moves a centre by 0.1 eV, or by 0.3 for an early metal's d and 0.7 for a metal's p."}, "notes": ["Our DFT code projects the states on free atoms' orbitals, made orthogonal by Löwdin's method, and our own script averages over energy, so counts and shares are approximate.", "A shell's centre is the mean energy of the middle 80% of its filled states, over all its element's atoms, and its marks are the means around their 10% and 90% points. Its count includes its share of the bonds, so a formally empty shell has one too.", "Energies are from the Fermi level, and states are counted down to −12 eV, or −17 for Ga 4s and Ga 4p. A shell may have gaps between its marks, so its centre is a mean and needn't be a level. Weight in a distant band can pull a mark far out, and the centre too.", "Densities of states are of both spins, and are converged to about 5%, except beside narrow peaks and in dips. Those at the Fermi level are averaged over about 0.1 eV, so beside a steep edge they take in its tail.", "The rest of the states lies in shells that aren't named, such as most elements' outer s, or in no orbital, as between the atoms. Most metals' empty p shells aren't projected on, so their neighbours' counts and shares take in part of that weight.", "The remaining notes are on the crystal's structure and ground state.", "r²SCAN can give a metal moments that are too large, or that the real one lacks, and can choose the wrong order."], "structure": {"cell": {"a": 2.998, "c": 9.782}, "sites": [["Mn", "1a", 0, 0, 0], ["Pd", "1d", 0.5, 0.5, 0.5], ["Pd", "2h", 0.5, 0.5, 0.1792], ["Ga", "2g", 0, 0, 0.3357]], "relaxed_in": "r²SCAN", "starting_structure": "a calculated one from the Alexandria database"}, "values": {"filled_shells": {"Mn 3d": {"electrons_per_atom": 5.4, "centre_eV": -3.67, "lower_mark_eV": -5.1, "upper_mark_eV": -2.0}, "Pd 4d": {"electrons_per_atom": 9.3, "centre_eV": -3.74, "lower_mark_eV": -5.6, "upper_mark_eV": -2.1}, "Ga 4s": {"electrons_per_atom": 1.1, "centre_eV": -7.65, "lower_mark_eV": -10.0, "upper_mark_eV": -2.2}, "Ga 4p": {"electrons_per_atom": 2.2, "centre_eV": -4.32, "lower_mark_eV": -8.4, "upper_mark_eV": -0.7}}, "states_at_the_fermi_level_per_eV_per_atom": 0.38, "mean_states_per_eV_per_atom_in_ranges_from_the_fermi_level": {"−1.5 to 0 eV": 0.35, "−0.3 to 0 eV": 0.32, "0 to 0.3 eV": 0.36, "0 to 1.5 eV": 0.46}, "shares_at_the_fermi_level_percent": {"Pd 4d": 33, "Ga 4p": 24, "Mn 3d": 9, "Ga 4s": 8, "the rest": 26}, "states_at_the_fermi_level_per_eV_per_atom_of_its_element": {"Mn 3d": 0.21, "Pd 4d": 0.25, "Ga 4s": 0.094, "Ga 4p": 0.28}}, "ground_state": {"method": "r²SCAN", "program": "our DFT code", "energy_above_hull_meV_per_atom": 58, "magnetic_order": "antiferromagnetic"}, "notes_on_the_results": {"notes": ["Within 1.5 eV of the Fermi level the density of states, per eV and atom and averaged over about 0.1 eV, is highest (0.70) at +1.30 eV. Within 1.5 eV of the Fermi level it is lowest (0.25) at −1.25 eV."]}, "run_times": {"this_property": ["Our DFT code, r²SCAN single point with density of states (12 atoms, 9×9×9 k-mesh, 16×16×16 k-mesh for the density of states, spin-polarised): 69 s on 16 vCPUs (Intel Xeon)."]}}